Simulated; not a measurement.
{"material": "amorphous Ge₃₀Se₇₀", "nominal_atomic_percent": {"Ge": 30.0, "Se": 70.0}, "how_its_cells_were_made": "A learned potential (a NEP) cooled 6 melts of about 100 atoms (starting temperature 1200 K) at 0.7 K/ps, under 0.3 GPa, and another, PET-MAD, annealed them. VASP, in r²SCAN+rVV10 without spin, then relaxed each glass's atoms and volume at 0 K. The melts were cooled under a load, which was chosen to bring six trial glasses near their measured densities. So fast a quench leaves more disorder than a real glass has, and the composition may really crystallise or unmix.", "cell": "Number 2 of 6. One cell's values scatter about the glass's.", "atoms_in_the_cell": {"Ge": 30, "Se": 70}, "structure": {"method": "A learned potential's quench, last relaxed in r²SCAN+rVV10 by our DFT code.", "cubic_cell_side_angstrom": 14.779, "positions_angstrom": {"Ge": [[14.0, 12.88, 8.32], [12.37, 0.81, 13.98], [5.84, 9.21, 10.07], [5.71, 14.42, 1.94], [1.86, 7.53, 13.8], [4.08, 10.1, 13.05], [12.11, 10.14, 9.49], [10.59, 1.19, 11.68], [8.61, 8.45, 0.28], [7.4, 12.37, 6.08], [3.07, 1.8, 7.67], [14.27, 10.71, 2.7], [4.91, 12.66, 14.51], [5.03, 4.38, 3.56], [12.65, 12.9, 11.61], [7.55, 2.99, 12.29], [8.52, 4.93, 4.91], [2.85, 5.31, 1.65], [10.42, 1.99, 5.86], [1.63, 4.62, 13.31], [0.55, 14.26, 5.97], [2.7, 7.7, 8.74], [8.53, 9.52, 8.58], [2.22, 4.75, 9.75], [11.41, 3.9, 2.99], [7.92, 5.63, 13.94], [11.84, 5.32, 6.34], [5.56, 1.05, 10.07], [11.1, 10.21, 1.5], [14.28, 8.14, 7.29]], "Se": [[9.38, 8.94, 2.46], [13.35, 6.06, 8.01], [5.9, 1.28, 12.43], [1.4, 3.48, 7.91], [3.36, 0.3, 9.53], [8.46, 3.36, 14.45], [10.35, 14.51, 6.57], [9.73, 6.46, 6.26], [3.8, 14.62, 0.51], [3.53, 6.01, 13.07], [7.23, 14.49, 9.01], [10.2, 11.72, 14.7], [9.04, 2.48, 10.48], [5.23, 2.62, 7.09], [6.35, 5.89, 4.84], [9.29, 4.89, 2.67], [2.26, 7.61, 1.38], [0.92, 12.1, 6.86], [11.87, 11.88, 7.91], [1.82, 3.13, 11.5], [6.71, 7.09, 0.63], [14.38, 10.1, 0.4], [12.59, 8.6, 0.57], [12.4, 3.89, 0.83], [11.78, 10.7, 11.76], [3.74, 9.85, 9.13], [4.71, 13.23, 3.79], [10.59, 8.39, 9.05], [14.5, 8.61, 3.82], [5.11, 2.05, 4.06], [11.75, 3.17, 7.39], [12.12, 11.64, 3.08], [11.38, 1.66, 3.72], [14.39, 9.51, 9.24], [8.2, 2.79, 5.84], [4.22, 5.9, 9.02], [8.79, 13.88, 4.9], [10.99, 14.08, 10.33], [12.9, 5.26, 4.23], [9.93, 6.88, 13.83], [5.79, 13.2, 7.61], [8.95, 10.58, 6.5], [12.93, 8.98, 5.53], [1.76, 8.03, 6.56], [14.49, 14.16, 3.73], [10.0, 0.48, 13.88], [0.99, 6.75, 10.13], [1.51, 3.6, 0.67], [7.08, 13.05, 0.61], [6.82, 5.21, 11.86], [6.18, 11.48, 4.24], [2.45, 0.82, 5.61], [13.43, 1.79, 1.06], [14.77, 12.91, 10.55], [8.47, 10.41, 13.72], [4.23, 10.54, 0.59], [1.12, 12.44, 2.99], [13.36, 13.45, 13.81], [5.05, 4.5, 1.19], [5.69, 8.49, 12.34], [6.9, 1.54, 2.62], [2.82, 5.11, 4.02], [7.46, 10.96, 10.11], [5.71, 3.28, 9.3], [4.57, 12.26, 12.19], [1.86, 9.51, 12.5], [13.81, 0.34, 7.56], [12.66, 2.25, 12.13], [14.67, 6.28, 13.36], [7.01, 7.68, 8.67]]}}, "density": {"method": "The volume that VASP's r²SCAN+rVV10 gave after the learned potential's quench.", "known_error": "It was about 4% under the measured density in 32 chalcogenide glasses and films.", "g_per_cm3": 3.96}, "thermal_conductivity": {"method": "Calculated by the harmonic theory of Allen and Feldman, in r²SCAN+rVV10 without spin, by our plane-wave PAW DFT code. That relaxed the cell's atoms again at its volume, to 0.003 eV/Å, and found its force constants by perturbation theory, at 300 eV and Γ. They were interpolated to 4×4×4 wavevectors, with the long-ranged forces of the Born charges. A mode's diffusivity sums its couplings to the others by the heat flux, and we gave that sum's delta function a Gaussian's standard deviation of 0.41 meV, which is four spacings of the lower half of the modes. The modes have Bose–Einstein statistics, and the structure is frozen at every temperature. Anharmonicity, the long free paths of sound waves, any electrons' heat and a film's interfaces are left out.", "known_error": "It usually reads low, and it failed its check on changes. For about 35 chalcogenide glasses and films at room temperature, it gave a median of about 0.75 of the measured value, and 0.6 to 1.15 for eight in ten. Most bulk selenides read about 0.7, as did Ge₂Sb₂Te₅, the best-measured film, while one laboratory's films and two Te-rich glasses mostly read high. It followed the changes among bulk Ge–Ga–Se glasses, but among like tellurides it did worse than assuming none. Other temperatures are unchecked, and many such glasses soften or crystallise below 600 K.", "cautions": ["Some of these results are doubtful; see the notes after them."], "at_300_k_w_per_m_k": 0.139, "along_x_y_and_z_at_300_k_w_per_m_k": [0.129, 0.145, 0.144], "by_temperature_w_per_m_k": {"100 K": 0.121, "150 K": 0.13, "200 K": 0.135, "250 K": 0.138, "300 K": 0.139, "400 K": 0.141, "500 K": 0.141, "600 K": 0.142}, "notes_on_the_results": {"cautions": ["In this cell, some interpolated modes away from Γ are imaginary, and are left out."]}}, "dielectric_response": {"method": "Perturbation theory in r²SCAN+rVV10 by our DFT code, on one shifted k-point, with the ions' part from the harmonic modes at Γ. One soft mode can dominate that part in a cell.", "known_error": "These weren't checked against measurements, and defect levels in a quenched cell's gap can inflate them. In 99 chalcogenide cells the electronic constant was a median 6% above that of a method in VASP, and the static one 9%.", "electronic_dielectric_constant": 5.54, "static_dielectric_constant": 7.13, "mean_born_charges_e": {"Ge": 2.3, "Se": -0.98}}, "run_times": ["r²SCAN+rVV10 relaxation, perturbation theory with a field and Allen–Feldman sums in our DFT code (100 atoms): 1,325 s on 16 vCPUs (AMD EPYC)."]}